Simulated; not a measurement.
{"formula": "CrV3Sb2(PO4)6", "space_group": "P1", "property": "magnetic ground state among collinear orders", "method": {"name": "r²SCAN+U (U = 1 eV on Cr and 1 eV on V)", "program": "dft", "known_error": "On oxides and halides with a U in our tests, it told rightly whether a magnet has a net moment or is an antiferromagnet in 158 of 184, missed measured ordered moments by 0.3 μB on average, and gave an order to 10 of 11 that really have none. Its competing phases and elements may have used any of our builds. Put on one zero, their energies agreed within 0.13 meV per atom in nine of ten, but about one magnetic run in fifty ended in another state."}, "notes": ["The moments are spins alone, and a site's is that within a sphere whose radius is about 0.4 of its atom's shortest bond.", "A label such as V3 counts that element's sites, in the structure's order.", "The values with spin–orbit coupling rest on a further run, with no atom moved and the spins started along c. All the others leave it out.", "In our tests on oxides, the gap in r²SCAN with a U missed measured ones by 0.5 eV on average, and was about as often too wide as too narrow.", "With a U, an order of the d orbitals can distort a crystal far more than it really does."], "caution": "Some of these results are doubtful; see the notes after them.", "structure": {"cell": {"a": 8.549, "b": 8.563, "c": 8.835, "alpha": 61.43, "beta": 89.93, "gamma": 60.08}, "sites": [["Cr", "1a", 0, 0, 0], ["V", "1a", 0.2933, 0.4115, 0.8842], ["V", "1a", 0.5025, 0.9981, 0.4993], ["V", "1a", 0.7955, 0.4113, 0.3851], ["Sb", "1a", 0.1326, 0.7327, 0.4047], ["Sb", "1a", 0.6333, 0.7327, 0.9071], ["P", "1a", 0.1127, 0.4894, 0.2011], ["P", "1a", 0.188, 0.913, 0.7019], ["P", "1a", 0.3987, 0.9113, 0.1996], ["P", "1a", 0.6154, 0.1976, 0.7032], ["P", "1a", 0.6896, 0.199, 0.2015], ["P", "1a", 0.9002, 0.4839, 0.7054], ["O", "1a", 0.0388, 0.1194, 0.5292], ["O", "1a", 0.0689, 0.5017, 0.7101], ["O", "1a", 0.0948, 0.6874, 0.1962], ["O", "1a", 0.1404, 0.511, 0.0248], ["O", "1a", 0.1673, 0.9047, 0.8761], ["O", "1a", 0.2127, 0.7222, 0.7055], ["O", "1a", 0.2159, 0.9023, 0.1987], ["O", "1a", 0.2767, 0.2942, 0.3706], ["O", "1a", 0.3515, 0.1132, 0.0276], ["O", "1a", 0.3866, 0.8883, 0.6998], ["O", "1a", 0.4301, 0.3596, 0.7103], ["O", "1a", 0.4384, 0.8987, 0.3744], ["O", "1a", 0.5334, 0.3225, 0.0298], ["O", "1a", 0.5568, 0.714, 0.2065], ["O", "1a", 0.5853, 0.0294, 0.6996], ["O", "1a", 0.6477, 0.3157, 0.5282], ["O", "1a", 0.6676, 0.0591, 0.377], ["O", "1a", 0.7262, 0.3523, 0.2088], ["O", "1a", 0.73, 0.6827, 0.7055], ["O", "1a", 0.7813, 0.053, 0.875], ["O", "1a", 0.841, 0.5121, 0.5284], ["O", "1a", 0.881, 0.0222, 0.1969], ["O", "1a", 0.9223, 0.518, 0.209], ["O", "1a", 0.9282, 0.2896, 0.8758]], "relaxed_in": "r²SCAN+U (U = 1 eV on Cr and 1 eV on V)", "starting_structure": "a calculated one from the Materials Project"}, "values": {"magnetic_order": "ferrimagnetic", "kind_of_order_is_decided_in_this_method": false, "net_moment_μB_per_formula_unit": 1.0, "magnetisation_T": 0.025, "site_moments_μB": {"Cr": 2.35, "V3": -1.54, "V2": -1.49, "V1": 1.54}, "with_spin_orbit": {"sizes_of_spin_moments_μB": {"Cr": 2.35, "V": 1.52}, "net_spin_moment_μB_per_formula_unit": 1.0}, "without_it_on_the_same_k_points": {"sizes_of_spin_moments_μB": {"Cr": 2.35, "V": 1.52}, "net_spin_moment_μB_per_formula_unit": 1.0}, "list_of_orders": [{"order": "spins opposed in all of the Cr–V3 pairs at 4.54 Å, half of the Cr–V1 pairs at 5.01 Å, half of the V2–V3 pairs at 5.03 Å and none of the Cr–V1 pairs at 5.03 Å", "energy_meV_per_magnetic_atom": -2.8}, {"order": "spins opposed in all of the Cr–V3 pairs at 4.54 Å, none of the Cr–V1 pairs at 5.01 Å, half of the V2–V3 pairs at 5.03 Å and all of the Cr–V1 pairs at 5.03 Å", "energy_meV_per_magnetic_atom": -2.7}, {"order": "spins opposed in all of the Cr–V3 pairs at 4.54 Å, half of the Cr–V1 pairs at 5.01 Å, all of the V2–V3 pairs at 5.03 Å and none of the Cr–V1 pairs at 5.03 Å", "energy_meV_per_magnetic_atom": -2.6}, {"order": "the ground state's order (spins opposed in all of the Cr–V3 pairs at 4.54 Å, none of the Cr–V1 pairs at 5.01 Å, none of the V2–V3 pairs at 5.03 Å and none of the Cr–V1 pairs at 5.03 Å)", "energy_meV_per_magnetic_atom": -2.6}, {"order": "Cr opposed to V (spins opposed in all of the Cr–V3 pairs at 4.54 Å, all of the Cr–V1 pairs at 5.01 Å, none of the V2–V3 pairs at 5.03 Å and all of the Cr–V1 pairs at 5.03 Å)", "energy_meV_per_magnetic_atom": -1.6}, {"order": "parallel spins", "energy_meV_per_magnetic_atom": 0}]}, "ground_state": {"method": "r²SCAN+U", "program": "dft", "energy_above_hull_meV_per_atom": 54}, "notes_on_the_results": {"notes": ["By their coarse meshes of k-points, the list's energies can be several meV off.", "The crystal's relaxation began in space group R3 with 36 atoms in the primitive cell, and didn't keep that symmetry.", "The magnetic order is undecided, since the lowest states are too close to rank with confidence. One of them has opposed spins and no net moment, and the values are for another. Spins are opposed in all of the Cr–V3 pairs at 4.53 Å and in all of the V1–V2 pairs at 4.54 Å.", "No state is clearly lower than this one, of those found from 33 collinear starts. The list's distances and energies, per Cr or V atom, are from rougher runs with fewer k-points, on the structure relaxed from parallel spins. With the two compared states relaxed and with the full k-points, this state lies 2.6 meV per Cr or V atom below parallel spins. The list leaves out further states, from −2.6 up.", "The electrons with a U may settle in several states, and this is the lowest that a search found in this cell. The orbitals with a U have less symmetry than the starting structure, and the atoms were free to follow. A run that starts from free atoms' orbitals, with high parallel spins, ends instead in a metal. That lies 28 meV per atom above the lowest state that a search of the orbitals finds, with both on a starting guess that a learned potential had relaxed and DFT hadn't."]}}